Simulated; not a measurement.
{"formula": "LaCoNb2N4", "space_group": "Cmcm", "property": "relaxed structure and formation energy", "method": {"name": "r²SCAN", "program": "dft", "known_error": "On magnetic metals in our tests, it missed measured formation enthalpies by 0.08 eV per atom and volumes by 2% on average. Its competing phases and elements may have used any of our builds. Put on one zero, their energies agreed within 0.13 meV per atom in nine of ten, but about one magnetic run in fifty ended in another state."}, "notes": ["A learned potential took the relaxation's first steps, and DFT finished it. No distortion of lower symmetry was looked for, except any that an order of spins or orbitals brings, so the crystal may be unstable against one.", "The hull is built from a list of measured and predicted phases of these elements, in the same method. Most of those were relaxed by a learned potential and then loosely by DFT, which in a few left the potential's cell as it was.", "In our tests the cohesive energies of 22 transition metals missed by 0.4 eV per atom on average, and a compound carries its elements' errors in proportion.", "The states at the Fermi level are averaged over about 0.1 eV.", "A label such as N1 counts that element's sites, in the structure's order.", "Our list of phases has no other structure of this formula, so none was compared.", "r²SCAN can give a metal moments that are too large, or that the real one lacks, and can choose the wrong order.", "r²SCAN puts the magnetic metals Cr, Fe and Co too low in energy beside many of their compounds, so this crystal's energy above the hull may be too high."], "caution": "Some of these results are doubtful; see the notes after them.", "structure": {"cell": {"a": 3.192, "b": 10.873, "c": 10.804}, "sites": [["La", "4c", 0, 0.1042, 0.25], ["Co", "4c", 0, 0.8394, 0.25], ["Nb", "8f", 0, 0.3683, 0.0574], ["N", "4a", 0, 0, 0], ["N", "4c", 0, 0.4373, 0.25], ["N", "8f", 0, 0.2689, 0.6086]], "relaxed_in": "r²SCAN", "before_relaxation": {"source": "a calculated one from the Alexandria database", "space_group": "Cmcm", "cell": {"a": 3.208, "b": 10.914, "c": 10.885}, "sites": [["La", "4c", 0, 0.105, 0.25], ["Co", "4c", 0, 0.8398, 0.25], ["Nb", "8f", 0, 0.3683, 0.0569], ["N", "4a", 0, 0, 0], ["N", "4c", 0, 0.4371, 0.25], ["N", "8f", 0, 0.2691, 0.6105]]}}, "values": {"formation_energy_eV_per_atom": -1.103, "energy_above_hull_meV_per_atom": 87, "cohesive_energy_eV_per_atom": 6.19, "band_gap_eV": 0.0, "states_at_fermi_level_per_eV_per_atom": 0.17, "unenhanced_sommerfeld_coefficient_mJ_per_K2_per_mol_of_atoms": 0.4, "density_g_per_cm3": 7.79, "volume_Å3_per_atom": 11.72, "magnetic_order": "antiferromagnetic", "kind_of_order_is_decided_in_this_method": true, "net_moment_μB_per_formula_unit": 0.0, "dimensions_of_bonding": 3, "is_polar": false, "nearest_neighbours_Å": {"Co–N": 1.92, "Nb–N": 2.09, "La–N": 2.42}, "neighbours": {"La": "8 N (2 at 2.42, 4 at 2.61 and 2 at 2.93 Å), 3 Co (1 at 2.88 and 2 at 3.01 Å), 2 La at 3.19 Å and 10 Nb (2 at 3.55, 4 at 3.67 and 4 at 3.70 Å) [1 more N at 3.62 Å]", "Co": "4 N (2 at 1.92 and 2 at 1.93 Å), 4 Nb at 2.64 Å and 3 La (1 at 2.88 and 2 at 3.01 Å) [CoN₄ tetrahedron, angles 105 to 113°]", "Nb": "6 N at 2.09 to 2.25 Å, 2 Co at 2.64 Å, 5 Nb (1 at 3.12, 2 at 3.19 and 2 at 3.27 Å) and 5 La (1 at 3.55, 2 at 3.67 and 2 at 3.70 Å) [NbN₆ octahedron, angles 82 to 95°]", "N1": "4 Nb at 2.23 Å and 2 La at 2.93 Å", "N2": "2 Co at 1.92 Å (113° apart), 2 Nb at 2.21 Å and 2 La at 2.42 Å", "N3": "1 Co at 1.93 Å, 3 Nb (1 at 2.09 and 2 at 2.25 Å) and 2 La at 2.61 Å"}, "shortest_distances_of_other_pairs_Å": {"Co–Co": 3.19}, "lowest_mixture_of_other_formulas": [{"formula": "La3Nb2N6", "space_group": "I4/mmm", "share_of_atoms": 0.458, "formation_energy_eV_per_atom": -1.561, "structure_is_from": "the Materials Project"}, {"formula": "Nb3N5", "space_group": "Cmcm", "share_of_atoms": 0.286, "formation_energy_eV_per_atom": -1.075, "structure_is_from": "the Materials Project"}, {"formula": "Nb5N6", "space_group": "P6_3/mcm", "share_of_atoms": 0.131, "formation_energy_eV_per_atom": -1.285, "structure_is_from": "the Materials Project"}, {"formula": "Co", "share_of_atoms": 0.125}], "energy_above_that_mixture_meV_per_atom": 87}, "notes_on_the_results": {"notes": ["Through its 8 N, La shares faces with 2 La, edges with 3 Co and 10 Nb, and corners with 2 La, 2 Co and 4 Nb. Through its 4 N, Co shares edges with 3 La and 4 Nb, and corners with 2 La, 2 Co (Co–N–Co 113°) and 2 Nb. Through its 6 N, Nb shares edges with 5 La, 2 Co and 5 Nb, and corners with 2 La, 1 Co and 3 Nb (Nb–N–Nb 140 to 180°).", "The formation energy is relative to double hcp La, ferromagnetic fcc Co (lower in r²SCAN than its usual form), bcc Nb and N₂ molecules.", "It has no gap, as the valence and conduction bands overlap, by at least 0.29 eV.", "Its bands, in r²SCAN, touch or overlap only slightly, and that functional can close a real gap."]}, "run_times": {"relaxation_and_ground_state": ["The learned potential PET-OMat, first guess at the structure, which DFT may not use (16 atoms): 9 s on 4 vCPUs (AMD EPYC).", "r²SCAN single point, 2 runs (16 atoms): 15 s (192 k-points, light settings) and 54 s (80 k-points, spin-polarised) on 4 vCPUs.", "r²SCAN single point, 19 runs (spin-polarised): from 11 s (16 atoms, 192 k-points, light settings) to 67 s (64 atoms, 48 k-points, light settings) on 16 vCPUs, summing to 9.9 min.", "r²SCAN relaxation, 3 runs: from 16 s (16 atoms, 192 k-points, 7 steps) to 44 s (32 atoms, 108 k-points, spin-polarised, 6 steps) on 16 vCPUs (AMD EPYC), summing to 98 s.", "r²SCAN single point with band energies, 2 runs (32 atoms, 288 k-points, spin-polarised): 38 s (bands at 21 k-points) and 89 s (bands at 138 k-points) on 16 vCPUs (AMD EPYC).", "Together these used 3.7 vCPU-hours."]}}